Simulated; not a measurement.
{"formula": "BaCa3Rh", "space_group": "P6_3/mmc", "property": "electric field gradients and quadrupole couplings", "method": {"name": "r²SCAN", "program": "dft", "known_error": "These runs use the DFT code's usual PAW data, as the ground state did."}, "notes": ["The gradients are for atoms at rest. Vzz is the tensor's principal value of largest size. A coupling is the size of eQVzz/h, for the isotope's tabulated quadrupole moment Q (Stone, IAEA, INDC(NDS)-0833, 2021).", "The gradients are those of the magnetic state, whose order, uneven filling of the orbitals or slight distortion can give a site a gradient or an asymmetry that the structure's symmetry forbids. Where it makes a site's atoms differ, the largest is given. An NQR line leaves out the hyperfine field of that order, which would split it.", "The remaining notes are on the crystal's structure and ground state.", "r²SCAN can give a metal moments that are too large, or that the real one lacks, and can choose the wrong order."], "caution": "Some of these results are doubtful; see the notes after them.", "values": {"sites": {"Ba": {"Vzz_1e21_V_per_m2": -0.15, "asymmetry": 0.0, "Vzz_axis": "along c", "isotope": "137Ba", "quadrupole_coupling_size_MHz": 0.873, "highest_NQR_line_MHz": 0.437}, "Ca": {"Vzz_1e21_V_per_m2": -2.06, "asymmetry": 0.68, "isotope": "43Ca", "quadrupole_coupling_size_MHz": 2.03, "highest_NQR_line_MHz": 0.414}, "Rh": {"Vzz_1e21_V_per_m2": -6.97, "asymmetry": 0.0}}}, "structure": {"cell": {"a": 8.259, "c": 6.474}, "sites": [["Ba", "2c", "1/3", "2/3", 0.25], ["Ca", "6h", 0.8416, 0.6832, 0.25], ["Rh", "2a", 0, 0, 0]], "relaxed_in": "r²SCAN", "starting_structure": "a calculated one from the Alexandria database"}, "ground_state": {"method": "r²SCAN", "program": "dft", "energy_above_hull_meV_per_atom": null, "magnetic_order": "ferromagnetic"}, "notes_on_the_results": {"notes": ["At Ba, a coarser mesh of k-points changes the gradient by 22%.", "At Ca and Rh, a coarser mesh of k-points may change the gradient by up to a quarter, or by 0.04 × 10²¹ V/m² where it is small.", "The remaining notes are on the crystal's structure and ground state.", "We don't give the energy above the hull, which is in doubt."]}, "run_times": {"this_property": ["r²SCAN single point with electric field gradients (10 atoms, 1,300 k-points, spin-polarised): 3.0 min on 16 vCPUs (Intel Xeon).", "r²SCAN single point with electric field gradients on a coarser k-mesh as a check (10 atoms, 640 k-points, spin-polarised): 5.4 min on 4 vCPUs (Intel Xeon).", "Together these used 69 vCPU-minutes."]}}